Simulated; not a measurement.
{"formula": "La2AgGaS5", "space_group": "Cmc2_1", "property": "phonon spectrum", "method": {"name": "harmonic phonons by finite displacements in r²SCAN", "program": "The DFT code for the forces and phonopy 4.13 for the interpolation, with our own scripts for the force constants and sums", "known_error": "In our tests of r²SCAN on insulators without moments, the highest optical frequency at Γ, without any longitudinal shift, was typically 1.3% from the measured one (91 crystals) and the entropy at 298 K 1.2% (62), with nine in ten within about 6 and 4%, but one soft polar mode was 30% too low."}, "notes": ["The force constants are from frozen waves at 6 distinct wavevectors, on a superlattice that is at least 7 Å across.", "The LO–TO splitting is from Born charges and ε∞ found by perturbation theory with r²SCAN.", "On a superlattice under 10 Å across the displacements may be off by 5% or more, since it has few of the long waves on which they rest.", "The sums over the modes are given whether or not the crystal survives to each temperature, and leave out anharmonicity and thermal expansion.", "An instability between the calculated wavevectors could be missed, as could a weak one to a uniform strain.", "The Debye temperature is that of a Debye spectrum with the same mean frequency, and can lie far from the usual one, which rests on the sound waves.", "The dispersion's lines are in the reciprocal axes of the conventional cell, and run from Γ up to the wave that doubles the primitive cell. A point with * is interpolated, which is least sure for the lowest branches, and can make a real mode imaginary. At ζ = 0 the longitudinal modes have their shift for that direction. On a superlattice under 10 Å across, a low mode with * can be off by half or more, as one was in our test of HfVGe.", "Wavevectors q are in the reciprocal axes of the conventional cell. After ≡ comes the shortest equivalent one.", "The remaining notes are on the crystal's structure and ground state.", "r²SCAN puts Cu's and Ag's filled d levels too high, so such a compound's gap is typically 0.6 to 1.1 eV too narrow, and can close."], "structure": {"cell": {"a": 3.954, "b": 17.635, "c": 11.471}, "sites": [["Ag", "4a", 0, 0.2261, 0], ["La", "4a", 0, 0.1215, 0.34], ["La", "4a", 0, 0.128, 0.7231], ["Ga", "4a", 0, 0.4341, 0.5735], ["S", "4a", 0, 0.0409, 0.9701], ["S", "4a", 0, 0.2916, 0.3473], ["S", "4a", 0, 0.3194, 0.6642], ["S", "4a", 0, 0.3674, 0.0266], ["S", "4a", 0, 0.4982, 0.7475]], "relaxed_in": "r²SCAN", "starting_structure": "a calculated one from the Alexandria database"}, "values": {"has_imaginary_modes": false, "highest_frequency_cm-1": 375, "optical_frequencies_at_gamma_cm-1": [40, 43, 45, 54, 56, 61, 65, 72, 76, 78, 83, 86, 87, 91, 93, 102, 108, 111, 116, 132, 133, 133, 133, 154, 160, 173, 176, 177, 181, 188, 188, 201, 207, 211, 218, 219, 223, 234, 250, 265, 271, 291, 292, 296, 298, 299, 305, 326, 329, 360, 375], "frequencies_at_zone_boundary_cm-1": {"q = (0, 0, 1/2)": [29, 29, 36, 36, 47, 47, 54, 54, 60, 60, 76, 76, 81, 81, 84, 84, 94, 94, 100, 100, 110, 110, 133, 133, 135, 135, 160, 160, 177, 177, 177, 177, 188, 188, 207, 207, 219, 219, 230, 230, 254, 254, 269, 269, 292, 292, 298, 298, 310, 310, 328, 328, 372, 372], "q = (1, 0, 0) ≡ (0, 1, 0)": [32, 33, 36, 39, 40, 56, 57, 62, 63, 65, 69, 76, 76, 77, 84, 85, 91, 92, 93, 101, 104, 126, 134, 134, 134, 137, 160, 160, 163, 176, 177, 188, 188, 189, 205, 209, 218, 219, 225, 228, 247, 251, 264, 279, 290, 291, 294, 298, 299, 312, 337, 344, 363, 370], "q = (1, 0, 1/2) ≡ (0, 1, 1/2)": [34, 34, 43, 43, 50, 50, 56, 56, 66, 66, 76, 76, 77, 77, 85, 85, 94, 94, 94, 94, 109, 109, 134, 134, 138, 138, 158, 158, 174, 174, 176, 176, 188, 188, 203, 203, 219, 219, 228, 228, 256, 256, 269, 269, 288, 288, 298, 298, 308, 308, 339, 339, 367, 367], "q = (1/2, 1/2, 0)": [40, 40, 58, 59, 64, 64, 66, 68, 74, 76, 83, 84, 85, 85, 101, 104, 110, 123, 141, 145, 148, 150, 154, 158, 159, 165, 166, 166, 189, 194, 197, 202, 210, 213, 215, 220, 223, 229, 232, 237, 250, 256, 258, 259, 280, 282, 288, 288, 304, 310, 329, 333, 350, 356], "q = (1/2, 1/2, 1/2)": [41, 41, 59, 59, 62, 62, 69, 69, 74, 74, 81, 81, 87, 87, 102, 102, 120, 120, 143, 143, 147, 147, 154, 154, 161, 161, 168, 168, 191, 191, 201, 201, 213, 213, 219, 219, 223, 223, 235, 235, 254, 254, 258, 258, 281, 281, 288, 288, 307, 307, 331, 331, 353, 353]}, "dispersion_cm-1": {"(ζ, 0, 0)": {"ζ = 0": [0, 0, 0, 40, 43, 45, 55, 56, 61, 65, 72, 76, 78, 83, 86, 87, 92, 93, 102, 108, 111, 116, 132, 133, 133, 138, 154, 160, 173, 177, 179, 181, 188, 201, 207, 209, 211, 219, 223, 234, 250, 261, 265, 271, 291, 292, 296, 299, 305, 326, 329, 330, 360, 375], "ζ = 1/2*": [40, 40, 58, 59, 64, 64, 66, 68, 74, 75, 83, 84, 85, 85, 101, 104, 110, 123, 141, 145, 148, 149, 156, 158, 159, 163, 165, 168, 189, 194, 198, 202, 210, 213, 215, 219, 225, 227, 233, 237, 251, 256, 256, 260, 281, 282, 288, 288, 304, 310, 329, 333, 350, 356], "ζ = 1": [32, 33, 36, 39, 40, 56, 57, 62, 63, 65, 69, 76, 76, 77, 84, 85, 91, 92, 93, 101, 104, 126, 134, 134, 134, 137, 160, 160, 163, 176, 177, 188, 188, 189, 205, 209, 218, 219, 225, 228, 247, 251, 264, 279, 290, 291, 294, 298, 299, 312, 337, 344, 363, 370]}, "(0, ζ, 0)": {"ζ = 0": [0, 0, 0, 41, 43, 45, 55, 56, 61, 65, 73, 76, 78, 83, 86, 91, 93, 93, 102, 111, 111, 117, 132, 133, 133, 133, 154, 166, 173, 176, 177, 188, 188, 191, 201, 211, 218, 219, 222, 234, 243, 255, 265, 274, 292, 294, 296, 298, 299, 308, 329, 346, 360, 375], "ζ = 1/2*": [19, 22, 34, 37, 44, 45, 55, 56, 63, 66, 73, 75, 76, 81, 85, 90, 91, 93, 99, 102, 109, 124, 132, 133, 134, 136, 157, 163, 168, 176, 177, 187, 189, 190, 204, 209, 218, 219, 224, 231, 245, 256, 261, 281, 287, 292, 296, 298, 299, 310, 333, 345, 361, 373], "ζ = 1": [32, 33, 36, 39, 40, 56, 57, 62, 63, 65, 69, 76, 76, 77, 84, 85, 91, 92, 93, 101, 104, 126, 134, 134, 134, 137, 160, 160, 163, 176, 177, 188, 188, 189, 205, 209, 218, 219, 225, 228, 247, 251, 264, 279, 290, 291, 294, 298, 299, 312, 337, 344, 363, 370]}, "(0, 0, ζ)": {"ζ = 0": [0, 0, 0, 40, 43, 45, 55, 56, 62, 65, 72, 76, 78, 83, 86, 87, 91, 93, 106, 108, 113, 116, 132, 133, 133, 133, 158, 160, 173, 176, 177, 181, 188, 188, 207, 210, 218, 219, 223, 234, 250, 257, 265, 271, 291, 296, 298, 299, 305, 314, 326, 330, 369, 375], "ζ = 1/4*": [15, 20, 31, 41, 43, 44, 54, 55, 59, 66, 68, 79, 81, 82, 85, 88, 93, 93, 103, 104, 110, 112, 132, 133, 133, 136, 159, 160, 174, 176, 177, 180, 188, 188, 207, 209, 219, 219, 226, 233, 251, 256, 267, 271, 291, 294, 298, 299, 307, 313, 327, 330, 369, 374], "ζ = 1/2": [29, 29, 36, 36, 47, 47, 54, 54, 60, 60, 76, 76, 81, 81, 84, 84, 94, 94, 100, 100, 110, 110, 133, 133, 135, 135, 160, 160, 177, 177, 177, 177, 188, 188, 207, 207, 219, 219, 230, 230, 254, 254, 269, 269, 292, 292, 298, 298, 310, 310, 328, 328, 372, 372]}}, "density_of_states": {"bin_width_cm-1": 20, "percent_of_modes": [0, 2, 9, 9, 10, 6, 5, 8, 5, 6, 7, 7, 5, 5, 6, 4, 4, 2, 1]}, "mean_frequency_cm-1": 174, "mean_frequency_by_element_cm-1": {"Ag": 65, "La": 104, "Ga": 172, "S": 224}, "debye_temperature_of_the_mean_frequency_K": 333, "widest_gap_cm-1": 0, "zero_point_energy_meV_per_atom": 32.3, "vibrational_free_energy_meV_per_atom": {"50 K": 32, "100 K": 27, "200 K": 7, "298 K": -24, "600 K": -161, "1000 K": -402}, "vibrational_entropy_J_per_K_mol_atoms": {"50 K": 4.7, "100 K": 12.6, "200 K": 25.6, "298 K": 34.6, "600 K": 51.3, "1000 K": 63.9}, "isochoric_heat_capacity_J_per_K_mol_atoms": {"50 K": 7.9, "100 K": 15.4, "200 K": 21.4, "298 K": 23.2, "600 K": 24.5, "1000 K": 24.8}, "isochoric_specific_heat_at_298_K_J_per_g_K": 0.339, "mean_on_site_force_constant_N_per_m": {"Ag": 37, "La": 107, "Ga": 159, "S": 105}, "rms_displacement_along_one_axis_at_298_K_Å": {"Ag": 0.155, "La": 0.096, "Ga": 0.096, "S": 0.099}, "rms_displacement_along_one_axis_at_0_K_Å": {"Ag": 0.053, "La": 0.038, "Ga": 0.044, "S": 0.053}, "rms_displacement_by_axis_at_298_K_Å": {"Ag": {"a": 0.147, "b": 0.132, "c": 0.182}, "La": {"a": 0.077, "b": 0.112, "c": 0.095}, "Ga": {"a": 0.086, "b": 0.111, "c": 0.089}, "S": {"a": 0.095, "b": 0.103, "c": 0.098}}}, "ground_state": {"method": "r²SCAN", "program": "dft", "energy_above_hull_meV_per_atom": 42, "magnetic_order": "none"}, "notes_on_the_results": {"notes": ["The optical frequencies at Γ are without the shift of the longitudinal modes, which takes none above the highest.", "The zone's boundary is listed only where a wave doubles the cell. The softest mode there has 50% of its kinetic energy on La, 21% on S and 20% on Ag, and moves the atoms mostly along b.", "The spectrum has no gap wider than 6 cm⁻¹."]}, "run_times": {"this_property": ["r²SCAN single point (18 atoms, 80 k-points): 55 s on 4 vCPUs (Intel Xeon).", "r²SCAN single point, 144 runs: from 11 s (18 atoms, 80 k-points) to 2.0 min (36 atoms, 40 k-points) on 16 vCPUs, summing to 98 min.", "r²SCAN DFPT permittivity and Born charges with their ground state (18 atoms, 40 k-points, further k-points of its own for the field's response): 40 s on 16 vCPUs (AMD EPYC).", "phonopy, phonon spectrum and thermal properties from given force constants (18 atoms): 3 s on 4 vCPUs (AMD EPYC).", "phonopy, phonon density of states from given force constants (18 atoms): 2 s on 4 vCPUs (AMD EPYC).", "phonopy, phonon dispersion from given force constants (18 atoms): 1 s on 4 vCPUs (AMD EPYC).", "Together these used 26 vCPU-hours."]}}